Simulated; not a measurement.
{"material": "amorphous SiO₂/largely crystalline HfO₂ with an oxide layer of 75% Nd and 25% In", "family": "dipole layers between amorphous silica and largely crystalline hafnia", "design": {"dopant": "In", "codopant": "Nd", "share": 75}, "added_cations_1e14_per_cm2": {"In": 1.81, "Nd": 5.44}, "method": "Learned potentials made this structure. NEP89 quenched the two films, and PET-MAD relaxed them, and then, with every mass set to 25 u, melted the middle of the stack at 5000 K, held it at 3200 K for 4.5 ps, cooled it to 1400 K in 9 ps and then to 100 K, and relaxed it. r²SCAN in our DFT code at 500 eV (PAW, Γ point, dipole correction) then relaxed it for up to 12 steps, towards 0.12 eV/Å. Atoms tagged 0 stayed where the potentials put them, and those tagged 2 moved as one body. The undoped stacks' and crystalline oxides' values were calculated beforehand in our DFT code, with the same PAW files. A threshold shift is the vacuum step of a blank, which is the same stack with a layer of HfO₂, less this stack's. The learned potential is poor for open 4f shells, so it melted La in place of Nd, and only the DFT relaxation tells the two apart. There Nd is trivalent, with its 4f electrons held in the core, so their levels are left out of the gap.", "check_against_measurements": "This method missed its check: for six elements, differences between mean shifts were 0.32 V off, where 0.25 was allowed and predicting no change gives 0.44. That supports a large change's direction, and not its size. The other quantities are unchecked. No measured shift was compared for In. No measured shift was compared for Nd.", "limits": "There is no silicon channel, gate metal or fixed charge, and the layer was put at the interface by hand. The potentials have no explicit long-range electrostatics. PET-MAD's energies favour large dipoles more than r²SCAN's do, so it probably exaggerates differences between layers. The slab's free faces can set its gap. The melt's height is fixed by an assumed volume for each oxide, which the added thickness mostly repeats.", "note": "This is one small glass. Its step scatters from glass to glass by 0.6 to 1.2 V, depending on the layer, so only the mean of many is a prediction. A state's shares are as our DFT code divides it among the atoms, and another division would give other shares.", "caution": "Some of these results are doubtful; see the notes after them.", "zero_of_the_shifts": "The blank only adds HfO₂ to HfO₂, which should shift nothing, yet its vacuum step lies 0.26 ± 0.05 V from that of the stack with no layer, for an unknown cause. So the zero of these shifts is unsure by about that much, and those from the blank were mostly more negative than the measured ones.", "threshold_shift_of_all_cells_V": {"mean": -0.506, "standard_error": 0.07, "cells": 128, "mean_from_the_stack_with_no_layer": -0.242}, "r2SCAN": {"vacuum_step_hafnia_less_silica_eV": -0.413, "slab_gap_eV": 4.004, "highest_filled_state_shares": {"O": 0.95, "Si": 0.0, "Hf": 0.03, "Nd": 0.01, "In": 0.0}, "lowest_empty_state_shares": {"O": 0.61, "Si": 0.08, "Hf": 0.06, "Nd": 0.14, "In": 0.12}, "threshold_shift_V": -1.277, "largest_force_left_eV_per_angstrom": 0.075, "dopants": {"In": {"effective_coordination_number": 4.74, "oxygen_bond_angstrom": 2.11, "share_of_its_oxygens_on_Si": 0.5, "share_of_its_oxygens_on_Hf": 0.3}, "Nd": {"effective_coordination_number": 5.47, "oxygen_bond_angstrom": 2.377, "share_of_its_oxygens_on_Si": 0.3, "share_of_its_oxygens_on_Hf": 0.67}}, "Si_O_Si_bridges": 43, "oxygens_on_one_Si": 10, "O_O_bonds": 0}, "structure_from_the_learned_potentials": {"cell_angstrom": [10.5, 10.5, 29.0], "elements": "O O O O O O O O O Si O O Si Si O Si Si Si O O O O O O O Si O O O O O Si O O O O O O O O O O Si Si Si O Si O O O Si O O O Si Si O O Si Si Si O Si O Si Si O O Si O Si Si O Hf O O O O O O O Hf Hf O O O Hf Hf O Hf O O O Hf Hf O Hf O O O Hf O O O O O O Hf O O O O Hf O O Hf O Hf Hf O O O O Hf O Hf O O O O O Hf O Hf Hf O Hf Hf O Hf O Hf O O O O Nd Nd O Nd O O O O In O O In O Nd Nd Nd O O", "tags": "10010001001010111010110111011000110111100011001000000010111011111011000022212112122111212112221111111212121121222111112212211211122222122122212211111111111111111111", "positions_angstrom": [[6.018, 6.908, 9.54], [7.977, 2.748, 6.805], [0.426, 9.484, 7.387], [4.118, 9.749, 12.53], [2.584, 2.646, 5.678], [4.185, 0.449, 6.139], [9.515, 9.741, 5.201], [1.845, 5.894, 9.97], [2.039, 4.202, 7.704], [7.746, 1.691, 8.001], [6.821, 9.348, 9.888], [6.371, 1.012, 7.544], [2.631, 1.336, 9.384], [0.568, 9.525, 5.761], [7.978, 4.189, 14.868], [5.406, 5.386, 9.493], [1.569, 6.624, 11.426], [9.56, 9.828, 8.175], [4.002, 2.23, 9.535], [1.297, 8.131, 5.264], [8.498, 6.016, 10.169], [2.782, 10.461, 10.239], [8.597, 4.931, 5.564], [8.309, 9.064, 14.508], [7.573, 2.101, 9.578], [1.761, 5.287, 14.273], [0.085, 3.268, 6.176], [8.385, 5.919, 12.935], [8.163, 2.86, 12.158], [8.351, 9.051, 7.42], [9.152, 0.88, 8.005], [5.559, 10.349, 6.797], [3.208, 2.745, 11.948], [10.484, 6.828, 11.649], [2.138, 6.81, 7.439], [1.427, 2.152, 10.096], [9.496, 9.446, 9.755], [8.019, 0.342, 11.569], [3.051, 4.395, 14.782], [9.245, 4.48, 8.148], [2.243, 1.184, 7.83], [7.773, 6.522, 7.515], [8.898, 6.667, 11.596], [3.308, 9.26, 11.218], [9.147, 3.828, 6.639], [1.614, 5.299, 5.381], [4.528, 2.881, 10.94], [8.038, 7.598, 5.178], [1.598, 0.23, 5.428], [6.657, 4.666, 8.774], [1.607, 3.85, 6.186], [4.051, 5.562, 8.697], [10.165, 6.702, 6.544], [6.602, 9.758, 5.657], [7.408, 1.88, 11.193], [1.216, 6.734, 6.104], [1.255, 1.169, 12.628], [4.97, 4.113, 17.299], [5.585, 8.47, 9.354], [2.69, 1.112, 6.261], [7.902, 5.782, 14.52], [2.111, 8.176, 11.505], [8.172, 9.467, 10.712], [4.318, 8.418, 10.31], [1.499, 2.475, 11.688], [8.066, 5.465, 8.695], [5.014, 4.437, 10.776], [8.302, 8.21, 11.734], [8.619, 6.443, 6.142], [5.19, 9.317, 8.029], [2.451, 5.576, 8.452], [8.099, 9.102, 5.808], [5.503, 4.024, 22.005], [4.034, 7.524, 23.392], [2.738, 2.277, 23.767], [8.805, 6.6, 15.628], [5.18, 9.274, 23.818], [6.799, 5.634, 20.164], [9.691, 7.548, 17.963], [8.033, 4.026, 21.815], [7.255, 3.938, 18.181], [6.62, 5.774, 22.295], [1.369, 2.277, 22.292], [1.516, 2.339, 20.217], [9.242, 10.412, 17.733], [2.02, 4.173, 17.689], [1.37, 9.276, 22.29], [2.957, 7.343, 19.655], [10.431, 2.274, 23.819], [2.723, 0.751, 19.642], [9.447, 9.103, 19.948], [2.739, 9.279, 23.765], [2.737, 5.78, 23.766], [4.033, 0.524, 23.395], [8.49, 3.744, 19.767], [4.139, 0.05, 18.528], [2.398, 4.07, 19.651], [6.883, 0.814, 18.231], [4.76, 1.998, 15.575], [4.011, 5.438, 19.53], [8.562, 8.572, 16.447], [2.783, 7.526, 21.807], [1.857, 9.249, 20.104], [5.178, 5.773, 23.817], [1.3, 0.494, 18.215], [7.988, 5.777, 23.771], [6.709, 2.576, 20.258], [5.519, 4.008, 19.372], [0.253, 4.027, 22.005], [6.791, 9.346, 20.103], [0.254, 7.526, 22.004], [10.432, 9.276, 23.818], [9.284, 7.526, 23.397], [6.434, 6.481, 14.689], [9.355, 2.008, 19.828], [3.334, 3.262, 16.358], [2.101, 5.836, 12.753], [0.387, 9.15, 18.474], [4.032, 4.023, 23.395], [8.034, 0.526, 21.813], [9.65, 1.446, 14.885], [7.99, 2.278, 23.772], [8.035, 7.525, 21.813], [0.09, 1.426, 16.731], [1.562, 5.87, 20.163], [6.621, 2.276, 22.297], [4.594, 7.877, 18.662], [1.903, 7.763, 17.957], [0.391, 4.48, 14.655], [2.783, 0.526, 21.809], [5.505, 0.526, 22.005], [9.286, 0.524, 23.396], [0.255, 0.526, 22.001], [1.368, 5.777, 22.291], [5.8, 9.543, 18.31], [5.18, 2.275, 23.822], [6.621, 9.275, 22.295], [8.301, 0.371, 19.635], [5.507, 7.525, 22.004], [9.283, 4.025, 23.399], [7.989, 9.278, 23.77], [8.349, 7.232, 19.621], [2.781, 4.026, 21.811], [10.43, 5.776, 23.82], [5.768, 1.977, 11.506], [9.744, 3.064, 17.288], [3.257, 1.013, 13.932], [6.918, 2.442, 16.469], [3.925, 2.673, 19.411], [10.443, 5.364, 17.011], [0.517, 3.626, 12.114], [1.908, 1.887, 15.927], [1.556, 6.491, 15.342], [0.139, 9.208, 16.175], [2.228, 8.338, 15.885], [9.394, 5.5, 19.427], [2.002, 9.751, 14.426], [9.57, 3.235, 13.606], [7.219, 7.646, 17.998], [5.367, 6.47, 16.934], [10.332, 9.966, 13.737], [5.956, 8.725, 14.176], [6.538, 9.343, 16.361], [4.269, 8.003, 15.604]]}, "structure_after_r2SCAN": {"cell_angstrom": [10.5, 10.5, 29.0], "elements": "O O O O O O O O O Si O O Si Si O Si Si Si O O O O O O O Si O O O O O Si O O O O O O O O O O Si Si Si O Si O O O Si O O O Si Si O O Si Si Si O Si O Si Si O O Si O Si Si O Hf O O O O O O O Hf Hf O O O Hf Hf O Hf O O O Hf Hf O Hf O O O Hf O O O O O O Hf O O O O Hf O O Hf O Hf Hf O O O O Hf O Hf O O O O O Hf O Hf Hf O Hf Hf O Hf O Hf O O O O Nd Nd O Nd O O O O In O O In O Nd Nd Nd O O", "tags": "10010001001010111010110111011000110111100011001000000010111011111011000022212112122111212112221111111212121121222111112212211211122222122122212211111111111111111111", "positions_angstrom": [[6.024, 6.96, 9.511], [7.977, 2.748, 6.805], [0.426, 9.484, 7.387], [4.191, 9.959, 12.476], [2.584, 2.646, 5.678], [4.185, 0.449, 6.139], [9.515, 9.741, 5.201], [1.823, 5.987, 9.906], [2.039, 4.202, 7.704], [7.746, 1.691, 8.001], [6.846, 9.468, 9.797], [6.371, 1.012, 7.544], [2.652, 1.484, 9.356], [0.568, 9.525, 5.761], [7.946, 4.417, 14.703], [5.422, 5.439, 9.475], [1.555, 6.838, 11.287], [9.56, 9.828, 8.175], [4.018, 2.395, 9.47], [1.297, 8.131, 5.264], [8.518, 6.037, 10.128], [2.845, 10.647, 10.249], [8.597, 4.931, 5.564], [8.372, 9.27, 14.122], [7.564, 2.141, 9.554], [1.806, 5.533, 14.09], [0.085, 3.268, 6.176], [8.532, 5.973, 12.824], [8.17, 2.921, 12.109], [8.351, 9.051, 7.42], [9.152, 0.88, 8.005], [5.559, 10.349, 6.797], [3.175, 2.942, 11.845], [10.479, 7.122, 11.456], [2.138, 6.81, 7.439], [1.429, 2.328, 9.99], [9.504, 9.48, 9.762], [7.992, 0.405, 11.548], [3.127, 4.651, 14.475], [9.245, 4.48, 8.148], [2.243, 1.184, 7.83], [7.773, 6.522, 7.515], [8.928, 6.781, 11.494], [3.364, 9.422, 11.191], [9.147, 3.828, 6.639], [1.614, 5.299, 5.381], [4.537, 3.011, 10.896], [8.038, 7.598, 5.178], [1.598, 0.23, 5.428], [6.657, 4.666, 8.774], [1.607, 3.85, 6.186], [4.051, 5.562, 8.697], [10.165, 6.702, 6.544], [6.602, 9.758, 5.657], [7.391, 1.947, 11.166], [1.216, 6.734, 6.104], [1.124, 1.583, 12.562], [5.052, 4.419, 16.85], [5.624, 8.527, 9.356], [2.69, 1.112, 6.261], [7.948, 6.004, 14.38], [2.145, 8.361, 11.358], [8.157, 9.535, 10.687], [4.409, 8.535, 10.365], [1.443, 2.794, 11.547], [8.066, 5.465, 8.695], [5.064, 4.551, 10.799], [8.14, 8.22, 11.624], [8.619, 6.443, 6.142], [5.19, 9.317, 8.029], [2.451, 5.576, 8.452], [8.099, 9.102, 5.808], [5.591, 4.411, 21.549], [4.121, 7.912, 22.937], [2.826, 2.665, 23.312], [8.895, 6.837, 15.411], [5.268, 9.661, 23.362], [6.833, 6.052, 19.703], [9.684, 7.963, 17.646], [8.121, 4.413, 21.359], [7.293, 4.319, 17.738], [6.708, 6.161, 21.84], [1.457, 2.664, 21.837], [1.624, 2.724, 19.757], [9.354, 10.893, 17.36], [2.094, 4.53, 17.288], [1.458, 9.663, 21.834], [3.002, 7.733, 19.227], [10.519, 2.661, 23.363], [2.825, 1.13, 19.206], [9.495, 9.542, 19.56], [2.826, 9.666, 23.309], [2.825, 6.168, 23.311], [4.121, 0.911, 22.939], [8.66, 4.099, 19.205], [4.177, 0.461, 17.989], [2.528, 4.446, 19.227], [6.928, 1.194, 17.791], [4.736, 2.225, 15.203], [4.115, 5.832, 18.992], [8.582, 8.858, 16.057], [2.871, 7.913, 21.352], [1.949, 9.632, 19.658], [5.266, 6.161, 23.362], [1.369, 0.888, 17.83], [8.076, 6.164, 23.316], [6.859, 2.932, 19.8], [5.646, 4.365, 18.959], [0.341, 4.414, 21.55], [6.836, 9.708, 19.64], [0.342, 7.914, 21.549], [10.52, 9.663, 23.362], [9.372, 7.913, 22.942], [6.51, 6.751, 14.48], [9.48, 2.332, 19.428], [3.389, 3.533, 16.041], [2.11, 6.06, 12.577], [0.405, 9.568, 18.088], [4.12, 4.411, 22.94], [8.121, 0.913, 21.358], [9.556, 1.905, 14.876], [8.077, 2.665, 23.317], [8.123, 7.912, 21.358], [0.101, 2.043, 16.639], [1.644, 6.224, 19.703], [6.708, 2.663, 21.842], [4.606, 8.312, 18.253], [1.869, 8.075, 17.564], [0.443, 4.746, 14.508], [2.871, 0.914, 21.353], [5.593, 0.913, 21.55], [9.374, 0.912, 22.941], [0.342, 0.913, 21.546], [1.456, 6.165, 21.836], [5.84, 9.938, 17.83], [5.268, 2.662, 23.367], [6.709, 9.663, 21.839], [8.332, 0.775, 19.219], [5.595, 7.912, 21.549], [9.371, 4.412, 22.944], [8.077, 9.666, 23.315], [8.339, 7.635, 19.219], [2.868, 4.413, 21.356], [10.518, 6.163, 23.364], [5.747, 2.068, 11.468], [9.868, 3.741, 17.289], [3.197, 1.27, 13.724], [6.836, 2.776, 16.056], [4.036, 3.029, 18.967], [10.644, 5.928, 16.834], [0.468, 3.993, 11.848], [1.878, 2.219, 15.598], [1.655, 6.767, 15.118], [0.11, 9.449, 15.819], [2.302, 8.648, 15.532], [9.443, 5.942, 19.091], [1.959, 9.988, 14.068], [9.59, 3.589, 13.436], [7.201, 8.016, 17.549], [5.379, 6.777, 16.679], [10.274, 10.484, 13.702], [5.986, 8.946, 13.872], [6.606, 9.786, 15.908], [4.327, 8.264, 15.302]]}, "notes_on_the_results": {"known_limit": "Where our DFT code holds a lanthanide's 4f shell in the core, it uses pslibrary's PAW files with an added f projector. That projector was set by agreement with VASP, so a repeat in VASP isn't wholly independent. "}, "run_times": ["melt and quench of 2 cells with the learned potential PET-MAD, 64 runs (164 atoms): 2,383 to 6,488 s each on 4 vCPUs (AMD EPYC, Intel Xeon).", "r²SCAN relaxation in our DFT code, 128 runs (164 atoms): 178 to 1,226 s each on 16 vCPUs (AMD EPYC, Intel Xeon).", "HSE06 single point in our DFT code, 4 runs (164 atoms): 500 to 1,017 s each on 16 vCPUs (AMD EPYC, Intel Xeon)."]}